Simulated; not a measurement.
{"formula": "Ti2Rh3Ir3", "space_group": "Pm", "property": "Bader charges", "method": {"name": "r²SCAN, with Bader's analysis of the density", "program": "our DFT code", "known_error": "In our tests on over 100 crystals, our DFT code's and VASP's mean charges of an element differed by 0.01 e in the median, and by about 0.3 e at most, in perchlorates, where our DFT code's match a calculation with all the electrons."}, "notes": ["A Bader charge is not an oxidation state: in a salt it's usually smaller, and in an alloy it also counts how the atoms share the space.", "Our own script averages the atoms' charges, and gives any maximum of the density on a bond between two like atoms of a non-metal or metalloid to those atoms.", "Electrons between the atoms, as in an electride, count as an atom's unless the density has a maximum there.", "The values leave out spin–orbit coupling."], "caution": "The crystal's structure or ground state is in some doubt; see the notes after the results.", "structure": {"cell": {"a": 5.458, "b": 4.369, "c": 5.473, "beta": 119.76}, "sites": [["Ti", "1a", 0, 0, 0], ["Ti", "1b", 0.3344, 0.5, 0.6724], ["Rh", "1a", 0.502, 0, 0.5041], ["Rh", "1a", 0.9986, 0, 0.5022], ["Rh", "1b", 0.8346, 0.5, 0.1709], ["Ir", "1a", 0.5025, 0, 0.0054], ["Ir", "1b", 0.3366, 0.5, 0.1704], ["Ir", "1b", 0.8335, 0.5, 0.6672]], "relaxed_in": "r²SCAN", "starting_structure": "a calculated one from the Open Quantum Materials Database"}, "values": {"mean_charges_e": {"Ti": 1.6, "Rh": -0.38, "Ir": -0.68}, "mean_basin_volumes_Å3": {"Ti": 8.6, "Rh": 15.0, "Ir": 17.1}}, "ground_state": {"method": "r²SCAN", "program": "our DFT code", "energy_above_hull_meV_per_atom": 37, "magnetic_order": "none"}, "notes_on_the_results": {"notes": ["The remaining notes are on the crystal's structure and ground state.", "Another structure of this formula, one from Alexandria in space group Pmmm, lies 36 meV per atom below the crystal."]}, "run_times": {"this_property": ["Our DFT code, r²SCAN single point with Bader charges (8 atoms, 768 k-points): 39 s on 16 vCPUs (Intel Xeon)."]}}